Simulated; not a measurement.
{"title": "First ligand exchange, on amorphous InGaZnO₄ with 6.9 OH per nm²: SnMe(NMe₂)₃ binds at O–H and loses NMe₂ as HNMe₂", "sort": "first ligand exchange", "process": "Steps of this sort occur in a precursor's half-cycle of atomic layer deposition. These molecules and this surface are one of many combinations that were calculated for comparison, and need not be a working process.", "equation": "O–H* + SnMe(NMe₂)₃ → O–SnMe(NMe₂)₂* + HNMe₂", "notation": "A star marks what is bound to the surface. Me is methyl and NMe₂ is dimethylamido.", "surface": "amorphous InGaZnO₄ with 6.9 OH per nm²", "molecules": ["SnMe(NMe₂)₃, tris(dimethylamido)(methyl)tin", "HNMe₂, dimethylamine"], "series": [{"series": "on several surfaces: SnMe(NMe₂)₃ binds at X–H and loses NMe₂ as HNMe₂", "what_changes": "the surface", "here": "amorphous InGaZnO₄ with 6.9 OH per nm²"}, {"series": "on amorphous InGaZnO₄ with 6.9 OH per nm²: a precursor of Sn binds at O–H and loses NMe₂ as HNMe₂", "what_changes": "the rest of the precursor", "here": "SnMe(NMe₂)₃"}], "method": {"slab": "The slab was cut from a glass that the learned potential PET-MAD-S 1.6 quenched from the melt, and that r²SCAN+rVV10 relaxed to zero stress. Its lower part is held, and carries three split water molecules. That potential placed the water, and annealed the slab, and r²SCAN+rVV10 then chose among several forms. This is one patch of 1.2 nm² of one glass, whose sites differ from each other and from other patches'. For this record DFT relaxed all but the 49 held atoms of the slab's 105 (Ga₁₂In₁₂Zn₁₂H₁₄O₅₅), in a periodic cell of 10.83 by 10.76 Å at 88° (1.16 nm²) that is 30 Å high. Any DFT that went into making the slab beforehand, as for its lattice constants, was done in our DFT code, another plane-wave PAW code.", "dft": "Plane-wave PAW DFT in VASP 6.6.1, with a cutoff of 500 eV, the Γ point alone, Gaussian smearing of 0.01 eV and a dipole correction. Each gas is one molecule in a box, at the same cutoff. The PAW datasets are VASP's C_GW_new, Ga_d, H_GW, In_d, N_GW_new, O_GW_new, Sn_d and Zn_GW, whose projectors are applied in real space on slabs. Structures were converged on r²SCAN+rVV10's own forces, to 0.03 eV/Å unless a doubt says otherwise, by our optimiser, in which a learned potential only chooses the next point. Each energy is then a single point from a fresh start, with its total moment held at a whole number. Where a closed shell on a slab had orbitals that polarise easily, or a narrow gap, a start with opposed moments was tried too, and a triplet if that won, if the gap was narrow or, in r²SCAN+rVV10, if one atom had filled and empty levels close together. A molecule with a small gap was tried at other total moments. Other methods began from r²SCAN+rVV10's moments, and on a slab kept an open shell's total. The lowest state is given, and that search can miss a lower one. The values in HSE06-D3(BJ), rev-vdW-DF2 and RPBE are such single points on r²SCAN+rVV10's structures, and not those methods' own minima or saddles. RPBE has no dispersion term, so can put a state that dispersion binds, as it does a large adsorbed molecule, far too high. Short launches in RPBE start each run, seed its spins, and print the charges of r²SCAN+rVV10's orbitals, which they then hold still. Their energies and forces, of which VASP can warn, aren't used.", "search": "Paths were searched with the potential PET-MAD (PET-MAD-S 1.6, learned from r²SCAN without spin), with D3(BJ) added. From 32 choices of reacting atoms it relaxed 283 poses with the bonds half made, tried to climb from 36 of them to saddles, and drove the bonds from 20 other starts, and found 38 paths, repeats included. The choices were of these sorts: at an OH bonded to one Ga, with that group's own hydrogen; at an OH bonded to two Zn, with that group's own hydrogen; at an OH bonded to one Ga and one In, with that group's own hydrogen; at an OH bonded to one Ga, with the proton of a neighbour, an OH bonded to one Ga; at an OH bonded to two Zn, with the proton of a neighbour, an OH bonded to one In and one Zn; at an OH bonded to one Ga, with the proton of a neighbour, an OH bonded to two Zn; at an OH bonded to one Ga and one In, with the proton of a neighbour, an OH bonded to one Ga and one In; at an OH bonded to one Ga and one In, with that group's own hydrogen, from a start that also touches an OH bonded to two Zn; and 3 more. A second learned potential made 192 further searches for saddles and relaxed 200 poses of the adsorbed gas. The path that is given began as the second potential's proposal. 4 of the lowest paths were then tried in DFT. The record gives one that runs downhill from the gas if there is one, and otherwise the lowest, preferring those without side reactions. A lower path, or another reaction altogether, may exist. Any barrier between the gas and the path's start wasn't searched for in DFT.", "zero_point_terms": "They are harmonic, from the vibrations of 20 atoms at and around the reacting bonds, with all the others held. Each is for r²SCAN+rVV10's own states, and needn't suit a method whose value is between others. None is given for a value whose free molecule isn't wholly among those atoms. DFT's are from central differences of 0.03 Å, which soften the turning of an X–H, so that a free H₂'s or HF's reads up to about 200i cm⁻¹. "}, "known_errors": ["This sort of step missed our check against measurements. Against 4 measured apparent activation energies, of silanes with silica's OH and of water with Al–CH₃, with zero-point terms added, r²SCAN+rVV10 was off by 0.27 eV on average (31% of their mean size), and too low in 2. On the same structures the error was 0.26 eV (30%) in HSE06-D3(BJ), 0.28 eV (33%) in rev-vdW-DF2, 0.48 eV (56%) in RPBE. Of 5 differences over 0.3 eV between those cases, r²SCAN+rVV10 had the right sign in 3, and was off by 0.45 eV (55%) on average. One reference was measured in supercritical CO₂, and one is our slope through two measured rates. No barrier of a metal precursor, or on a nitride, was checked. As a rough test of energies, one molecule's ligand exchanges in r²SCAN+rVV10 released this share of a whole cycle's measured heat, which includes the film's condensation: 72% for Al₂O₃. These checks, and any counts of repeated searches, are from calculations in our DFT code, another code. On our DFT code's structures for 81 cases, VASP's barriers and energies differed from that code's by a mean 0.016 eV in r²SCAN+rVV10 (1.4% of their mean size), by 0.009 eV or less in HSE06-D3(BJ) and RPBE (under 1%), and by 0.031 eV in rev-vdW-DF2 (3%). In the 38 quickest of 64 cases that were repeated whole, r²SCAN+rVV10's values differed by a median 0.013 eV (1%). But three of those searches ended with another path or site, and had values up to fourfold, or 1.5 eV, apart.", "In 97 random steps of this kind, searched with one potential, a second search with twice the tries found a path more than 0.1 eV lower, or one with no barrier, in 16, where barriers averaged 0.9 eV. Three slower ones hadn't ended, and neither search can find a mechanism that wasn't among its routes.", "In our DFT code, a finer k-mesh moved barriers and reaction energies by under 0.01 eV on average (under 1%), and by 0.17 eV at most.", "Energies are electronic ones, extrapolated to no smearing, with no zero-point, thermal or entropy terms and no spin–orbit coupling. They hold for this slab and coverage, and the slab's size wasn't varied for this case."], "reacting_bonds": {"site_and_mechanism": "at an OH bonded to one Ga and one In, with that group's own hydrogen", "bonds_to_form": ["H96–N112", "Sn106–O82"], "bonds_to_break": ["O82–H96"], "bonds_free_to_break_or_stay": ["Sn106–N112"]}, "outcome": "No barrier was found along this path. DFT followed it downhill to the reacted state. It starts 0.27 eV below the reactants apart, with the gas's nearest atom 2.5 Å from one of the surface's. The gas can also stay whole, as the adsorbed complex, and the barrier from that is unknown. The path's largest rise is from the path's end to the products apart.", "values": [{"quantity": "barrier from the path's start to its end", "definition": "No saddle was found, in r²SCAN+rVV10. The other methods didn't test that.", "eV": {"r²SCAN+rVV10": 0.0}}, {"quantity": "largest rise", "definition": "Each method's own largest rise from one state to a later one, between the reactants and the products, among the states that it calculated, but for the adsorbed complex. In r²SCAN+rVV10 it's from the path's end to the products apart.", "eV": {"r²SCAN+rVV10": 0.91, "HSE06-D3(BJ)": 0.8, "rev-vdW-DF2": 0.83, "RPBE": 0.0}, "agreement": "The slab's 3 methods with dispersion span 0.11 eV, or 12% of r²SCAN+rVV10's value.", "zero_point_term_to_add_eV": {"r²SCAN+rVV10": -0.1}}, {"quantity": "adsorption energy", "definition": "The energy of the adsorbed complex less that of the reactants apart. It's negative where the gas binds, before it reacts. Only places near the reacting sites were searched.", "eV": {"r²SCAN+rVV10": -1.82, "HSE06-D3(BJ)": -1.83, "rev-vdW-DF2": -1.69, "RPBE": 0.18}, "agreement": "The slab's 3 methods with dispersion agree on the sign, and span 0.14 eV, or 8% of r²SCAN+rVV10's value. RPBE, without dispersion, has the opposite sign to r²SCAN+rVV10."}, {"quantity": "reaction energy", "definition": "The energy of the products apart less that of the reactants apart. It's negative where the step releases energy. The surface after was relaxed from this path's end, and may not be in its lowest form.", "eV": {"r²SCAN+rVV10": -2.16, "HSE06-D3(BJ)": -2.01, "rev-vdW-DF2": -1.89, "RPBE": -0.75}, "agreement": "The slab's 3 methods with dispersion agree on the sign, and span 0.27 eV, or 13% of r²SCAN+rVV10's value. RPBE, without dispersion, has the same sign as r²SCAN+rVV10."}, {"quantity": "reaction energy before anything leaves", "definition": "The energy of the path's end less that of the reactants apart.", "eV": {"r²SCAN+rVV10": -3.07, "HSE06-D3(BJ)": -2.81, "rev-vdW-DF2": -2.71, "RPBE": -0.67}, "agreement": "The slab's 3 methods with dispersion agree on the sign, and span 0.36 eV, or 12% of r²SCAN+rVV10's value. RPBE, without dispersion, has the same sign as r²SCAN+rVV10."}, {"quantity": "desorption energy of what leaves", "definition": "The energy of the products apart less that of the path's end. It includes the surface's relaxation afterwards, and no barrier to it was searched for.", "eV": {"r²SCAN+rVV10": 0.91, "HSE06-D3(BJ)": 0.8, "rev-vdW-DF2": 0.83, "RPBE": -0.07}, "agreement": "The slab's 3 methods with dispersion agree on the sign, and span 0.11 eV, or 12% of r²SCAN+rVV10's value. RPBE, without dispersion, has the opposite sign to r²SCAN+rVV10.", "zero_point_term_to_add_eV": {"r²SCAN+rVV10": -0.1}}], "notes": ["A separate search over sites and conformers found no product of this equation alone that lies more than 0.05 eV below this path's.", "HSE06-D3(BJ)'s exact exchange is on VASP's coarser grid (PRECFOCK = Fast). "], "states": {"about": "All of these are r²SCAN+rVV10's, unless a key names another method. An atom's number is its place in the cell, and a bonded neighbour is any atom within about 1.3 times the sum of the covalent radii, which at a saddle can be a mere contact. Energies count from the surface before the step, with any arriving gas far away. Stiff vibrations are the harmonic ones above 1300 cm⁻¹, of the atoms around the reacting bonds alone. A slab's gap and edges are those of the whole thin slab at its k-points, surface states and underside included, so they aren't the material's own. Where a molecule has no bound empty level, its LUMO is a state of its box. The dipole is the whole cell's, and is positive where its positive end is on top. Bader's charges are from VASP's smooth valence density, in basins that critic2 found, and in tests lay up to 0.23 e from those of our DFT code (about 6% of Si's, and 10% of H's). ", "in_order": [{"state": "the surface before the step", "is": "a minimum", "lengths_Å": {"O82–H96": 0.96}, "stiff_vibrations_per_cm": [3811], "bonded_neighbours_Å": {"O82": "H96 0.96, Ga84 1.95, In63 2.11", "H96": "O82 0.96"}, "bader_charges_e": {"O82": -1.3, "H96": 0.66}, "gap_eV": {"r²SCAN+rVV10": 1.87, "HSE06-D3(BJ)": 3.0}, "band_edges_from_the_vacuum_eV": {"r²SCAN+rVV10": {"highest_filled": -5.87, "lowest_empty": -4.0}, "HSE06-D3(BJ)": {"highest_filled": -6.69, "lowest_empty": -3.68}}, "dipole_e_Å": -0.35}, {"state": "the arriving gas", "is": "a molecule of SnC₇H₂₁N₃", "lengths_Å": {"Sn106–N112": 2.04}, "bonded_neighbours_Å": {"Sn106": "N130 2.03, N112 2.04, N121 2.04, C107 2.14", "N112": "C113 1.45, C111 1.45, Sn106 2.04"}, "bader_charges_e": {"Sn106": 1.95, "N112": -1.27}, "homo_lumo_gap_eV": {"r²SCAN+rVV10": 3.95, "HSE06-D3(BJ)": 4.54}}, {"state": "the adsorbed complex", "is": "a minimum off the path, the lowest that was found with the gas whole, which may lie at another site", "energy_eV": -1.82, "lengths_Å": {"Sn106–N112": 2.08, "N130–H105": 1.56, "N121–H96": 1.83}, "bonded_neighbours_Å": {"H96": "O82 1.00", "H105": "O76 1.04", "Sn106": "N112 2.08, N130 2.09, N121 2.10, C107 2.12", "N112": "C113 1.45, C111 1.46, Sn106 2.08", "N121": "C120 1.46, C122 1.47, Sn106 2.10", "N130": "C129 1.46, C131 1.46, Sn106 2.09"}, "bader_charges_e": {"H96": 0.64, "H105": 0.63, "Sn106": 1.94, "N112": -1.24, "N121": -1.23, "N130": -1.27, "sum over the atoms from the gas": 0.18}, "gap_eV": {"r²SCAN+rVV10": 1.48, "HSE06-D3(BJ)": 2.43}, "dipole_e_Å": 0.03}, {"state": "the path's start", "is": "no minimum, but the point from which DFT's free relaxation began, as the potential's search placed it", "energy_eV": -0.27, "lengths_Å": {"H96–N112": 2.94, "Sn106–O82": 4.99, "O82–H96": 0.97, "Sn106–N112": 2.07}}, {"state": "the path's end", "is": "a minimum", "energy_eV": -3.07, "lengths_Å": {"H96–N112": 1.02, "Sn106–O82": 2.17, "O82–H96": 2.48, "Sn106–N112": 2.4}, "bonded_neighbours_Å": {"O82": "Ga84 1.93, In63 2.09, Sn106 2.17", "H96": "N112 1.02", "Sn106": "N121 2.07, N130 2.36, N112 2.40, O69 2.07, O82 2.17, C107 2.18", "N112": "H96 1.02, C111 1.47, C113 1.47, Sn106 2.40"}, "bader_charges_e": {"O82": -1.29, "H96": 0.46, "Sn106": 2.18, "N112": -1.2}, "gap_eV": {"r²SCAN+rVV10": 0.86, "HSE06-D3(BJ)": 1.82}, "dipole_e_Å": -0.14, "other_bonds_since_the_reactants": "O69–Sn106 and Ga81–N130 formed, and O69–Ga81 parted"}, {"state": "the surface after the step", "is": "a minimum", "lengths_Å": {"Sn106–O82": 2.05}, "stiff_vibrations_per_cm": [1442, 1447, 3039, 3133, 3144], "bonded_neighbours_Å": {"O82": "Ga84 1.94, Sn106 2.05, In63 2.09", "Sn106": "O82 2.05, O69 2.10, N121 2.06, N130 2.28, C107 2.14"}, "bader_charges_e": {"O82": -1.28, "Sn106": 2.13}, "gap_eV": {"r²SCAN+rVV10": 0.93, "HSE06-D3(BJ)": 1.89}, "band_edges_from_the_vacuum_eV": {"r²SCAN+rVV10": {"highest_filled": -4.58, "lowest_empty": -3.65}, "HSE06-D3(BJ)": {"highest_filled": -5.22, "lowest_empty": -3.33}}, "dipole_e_Å": -0.13, "other_bonds_since_the_reactants": "O69–Sn106 and Ga81–N130 formed, and O69–Ga81 parted"}, {"state": "the leaving gas", "is": "a molecule of C₂H₇N", "lengths_Å": {"H96–N112": 1.01}, "bonded_neighbours_Å": {"H96": "N112 1.01", "N112": "H96 1.01, C113 1.45, C111 1.45"}, "bader_charges_e": {"H96": 0.39, "N112": -1.14}, "homo_lumo_gap_eV": {"r²SCAN+rVV10": 5.13, "HSE06-D3(BJ)": 5.61}}]}, "structures": {"about": "Positions in Å of the reacting groups and the atoms that hold them, with the vacuum along +z. The slab is periodic in its plane, so two bonded atoms may be printed a cell apart. The minima and saddles are r²SCAN+rVV10's.", "the path's start": "In63 1.50 2.56 16.14; O69 -0.55 6.68 17.03; Ga81 -2.38 6.38 16.58; O82 0.98 4.28 17.25; Ga84 0.19 5.36 15.82; H96 0.60 4.36 18.14; Sn106 -0.65 6.51 21.41; C107 0.22 8.43 21.07; H108 0.87 8.65 21.92; H109 -0.56 9.19 21.01; H110 0.81 8.44 20.15; C111 0.55 3.90 22.03; N112 0.65 4.95 21.02; C113 2.04 5.40 20.90; H114 1.29 3.11 21.83; H115 0.73 4.25 23.06; H116 -0.44 3.44 21.99; H117 2.14 6.16 20.12; H118 2.67 4.54 20.61; H119 2.47 5.80 21.83; C120 -2.01 5.47 23.92; N121 -1.11 6.50 23.42; C122 -1.41 7.78 24.04; H123 -1.78 4.50 23.47; H124 -3.07 5.69 23.72; H125 -1.90 5.37 25.01; H126 -0.75 8.56 23.67; H127 -2.45 8.11 23.87; H128 -1.27 7.72 25.13; C129 -2.69 4.68 20.26; N130 -2.34 6.09 20.35; C131 -3.48 6.89 20.78; H132 -1.83 4.10 19.90; H133 -3.03 4.25 21.22; H134 -3.51 4.56 19.54; H135 -3.23 7.96 20.75; H136 -4.33 6.72 20.11; H137 -3.83 6.65 21.80", "the path's end": "In63 1.38 2.66 16.16; O69 -0.13 6.78 16.94; Ga81 -2.85 6.14 16.57; O82 0.63 4.33 17.17; Ga84 0.15 5.39 15.63; H96 2.34 6.10 17.46; Sn106 -0.02 5.71 18.72; C107 -0.21 7.45 20.02; H108 0.57 7.41 20.79; H109 -1.17 7.49 20.52; H110 -0.07 8.35 19.43; C111 3.20 5.17 19.06; N112 2.32 6.19 18.48; C113 2.78 7.55 18.82; H114 4.24 5.29 18.70; H115 3.19 5.27 20.15; H116 2.82 4.18 18.82; H117 2.13 8.28 18.33; H118 3.81 7.72 18.48; H119 2.73 7.69 19.90; C120 0.43 2.83 19.87; N121 0.21 4.23 20.14; C122 -0.46 4.40 21.42; H123 0.99 2.69 18.94; H124 -0.50 2.23 19.79; H125 1.03 2.37 20.68; H126 -0.64 5.45 21.63; H127 -1.43 3.87 21.48; H128 0.17 4.00 22.24; C129 -2.60 3.97 18.35; N130 -2.32 5.42 18.33; C131 -3.17 6.08 19.34; H132 -1.89 3.45 17.70; H133 -2.45 3.58 19.37; H134 -3.62 3.75 18.04; H135 -3.05 7.16 19.29; H136 -4.23 5.85 19.17; H137 -2.90 5.74 20.35"}, "run_times": ["search for the step's paths with the learned potential PET-MAD and D3(BJ) (137 atoms): 8,160 s on 16 vCPUs (AMD EPYC).", "first guesses at the step's saddles with the learned potential PET-MAD and D3(BJ) (137 atoms): 701 s on 16 vCPUs (AMD EPYC).", "searches for saddles and their ends with a learned potential, and not DFT, 3 runs (137 atoms): 32 to 370 s each on one shared H100.", "turning groups about their bonds, with no energies: 3 s on 4 vCPUs (AMD EPYC).", "relaxations with a learned potential, and not DFT, 2 runs (127 to 137 atoms): 41 to 76 s each on one shared H100.", "checks of the proposed structures with the learned potential PET-MAD and D3(BJ), 2 runs (137 atoms): 53 to 410 s each on 8 vCPUs (AMD EPYC).", "r²SCAN+rVV10 relaxation in VASP, with the learned potential PET-MAD choosing the steps, 10 runs (105 to 137 atoms): 792 to 3,431 s each on 32 vCPUs (AMD EPYC, Intel Xeon).", "r²SCAN+rVV10 single point in VASP, after a rough start in RPBE, 12 runs (105 to 137 atoms): 679 to 1,166 s each on 32 vCPUs (AMD EPYC, Intel Xeon).", "r²SCAN+rVV10 relaxation of a molecule in VASP, with the learned potential PET-MAD choosing the steps, 4 runs (10 to 32 atoms): 109 to 7,117 s each on 8 vCPUs (AMD EPYC, Intel Xeon).", "r²SCAN+rVV10 single point of a molecule in VASP, after a rough start in RPBE, 3 runs (10 to 32 atoms): 94 to 597 s each on 8 vCPUs (AMD EPYC, Intel Xeon).", "r²SCAN+rVV10 search for saddles and their ends in VASP, with the learned potential PET-MAD choosing the steps (137 atoms): 35,931 s on 32 vCPUs (AMD EPYC).", "search for the lowest product with the learned potential PET-MAD and D3(BJ) (137 atoms): 1,070 s on 16 vCPUs (AMD EPYC).", "rev-vdW-DF2 single point of a molecule in VASP, after a rough start in RPBE, 2 runs (10 to 32 atoms): 49 to 5,691 s each on 8 vCPUs (AMD EPYC).", "RPBE single point of a molecule in VASP, after a rough start in RPBE, 2 runs (10 to 32 atoms): 40 to 3,008 s each on 8 vCPUs (AMD EPYC).", "HSE06-D3(BJ) single point of a molecule in VASP, after a rough start in RPBE, 2 runs (10 to 32 atoms): 54 to 142 s each on 8 vCPUs (AMD EPYC, Intel Xeon).", "rev-vdW-DF2 single point in VASP, after a rough start in RPBE, 4 runs (105 to 137 atoms): 756 to 1,040 s each on 16 vCPUs (AMD EPYC).", "RPBE single point in VASP, after a rough start in RPBE, 4 runs (105 to 137 atoms): 434 to 591 s each on 16 vCPUs (AMD EPYC).", "HSE06-D3(BJ) single point in VASP, after a rough start in RPBE, 4 runs (105 to 137 atoms): 1,238 to 1,731 s each on 32 vCPUs (AMD EPYC, Intel Xeon).", "r²SCAN+rVV10 force constants by finite differences in VASP, 4 runs (105 to 137 atoms): 5,288 to 31,236 s each on 32 vCPUs (AMD EPYC).", "r²SCAN+rVV10 force constants by finite differences in VASP, 2 runs (10 to 32 atoms): 2,364 to 12,108 s each on 8 vCPUs (AMD EPYC)."]}